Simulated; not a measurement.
{"fragment": "SiH2I2", "formula": "SiH2I2", "covered_by": "Br*, 10 in the cell, or 6.5 a nm²", "face": "NbSi₂(10-12)", "about": "Part of a network of reactions for the thermal atomic layer deposition of NbSi2 on itself. The slab was cut from the crystal at rev-vdW-DF2's lattice (a = 4.810, c = 6.607 Å), and is 7.6 Å thick, with its lowest 52% of atoms held and Si outermost. In rev-vdW-DF2 it had the lowest surface energy, by only 1 to 3%, of 24 endings of 6 low-index faces that aren't polar, each in its smallest cell, at chemical potentials midway between those of the film's equilibria with its two neighbouring solids. In rev-vdW-DF2's tests of this slab with Cl, CO and an adatom, a finer k-mesh than the energies' moved an energy of adsorption by up to 0.006 eV (0.5%), a wider cell (where the site was the same) by 0.01 eV (1.0%), and more held layers by 0.03 eV (2.5%), where the percentages are of those energies' mean size.", "method": "Plane-wave PAW DFT in our DFT code. rev-vdW-DF2 made the structures and vibrations, from starts that learned potentials proposed, and r²SCAN+rVV10, optB88-vdW and RPBE are single points on those structures. optB88-vdW is close kin to rev-vdW-DF2, so their agreement shows little. RPBE has no dispersion, so it binds large fragments too weakly, to the slab and to each other. A star marks what is adsorbed. Energies are electronic, with no zero-point energy unless they say so. PET-MAD ran with D3 dispersion. The slab is Nb27Si60, with its lowest 45 atoms held, in a cell of 1.53 nm² by 27.5 Å, with a dipole correction. Its k-mesh is 2×2 shifted for structures and 3×3 shifted for energies, which are extrapolated from a Gaussian smearing of 0.2 eV. Each energy had a search for lower electronic states. rev-vdW-DF2's also tested for a magnet, and the other methods have spin only where it found one. In a bond or a structure the slab's atoms are marked (s) and the layer's (l), and z is from the slab's highest atom under the layer alone. Atoms count as bonded within 1.22 times the sum of their covalent radii plus 0.1 Å, and hollows of different stacking aren't told apart. Wavenumbers are with the slab held still, so by the reduced mass the stretch of a bond to one of its atoms is too low, by up to about half where that atom is much the lighter. The layer is held still too, so the stretch of a heavy atom's bond to one of its light atoms can be several times too low. The layer's copies are spectators, and whatever the equation names is added to them. Every structure has that same count, which stay whole on the slab but are arranged anew, and its energy is taken against the layer alone, as its own search arranged it, which needn't be the lowest way. What is added can squeeze the spectators into the rest of a small cell, which can cost more than on a wide face at this coverage. Only a metal atom that is added, bare or in a complex, may bond to spectators, and not if one of its ligands is their like. Any other bond to one counts as another species, and so as another step. Whether such a layer would form, or last at a process's temperature, isn't tested here.", "the_layer_alone_in_rev-vdW-DF2": {"copies_by_their_bonds": {"Br to 1 Nb and 1 Si": 6, "Br to 1 Si": 3, "Br to 1 Nb and 2 Si": 1}, "it_rebuilds_the_face": "It moves atoms of the slab by up to about 1.2 Å."}, "known_errors": ["Against 9 binding energies of H, O and small molecules on Ru, Rh and Ir, derived from measurements, the mean absolute error was 0.33 eV (29% of the mean size) in rev-vdW-DF2, 0.49 (43%) in r²SCAN+rVV10, 0.33 (29%) in optB88-vdW and 0.29 (25%) in RPBE. In rev-vdW-DF2, all of them were too strong. RPBE's error is mostly that of NH₃ and two alkanes, which it binds too weakly or not at all. In rev-vdW-DF2, 7 differences between them of over 0.2 eV (0.61 on average) were 25% off, and 100% had the right sign. So rev-vdW-DF2 missed our pass mark (0.2 eV and 25%, with differences under 50% off and 85% right in sign). Trends between faces are barely tested. No measured case had a halogen, a precursor or a large ligand, or was on Mo or a compound.", "That check is of clean faces. Among spectators only two values were checked, water's binding among O on Ru and CO's barrier to burning among O on Rh (with 0.44 of a layer, against the measured 0.5), and the mean absolute error was 0.18 eV (20% of the mean size) in rev-vdW-DF2, 0.33 (37%) in r²SCAN+rVV10, 0.18 (21%) in optB88-vdW and 0.27 (30%) in RPBE. These are too few for a pass.", "A lower arrangement may exist. A fragment that is no step's reactant has seldom had such a start.", "Of 161 random states and tops on covered faces, a search twice as long from another seed found one lower by over 0.1 eV for 29 (18%), by 1.12 eV at most, and only a higher one for 25. It found one for 1 of the 2 that had none.", "In 14 random cases with no spin in the narrower cells, VASP's r²SCAN+rVV10 gave the saddles' heights over their two ends within 0.008 eV of this program's on average (1.0% of their mean size), and 0.04 eV at worst."], "search": "The learned potential PET-MAD relaxed 112 starts, and then 96 changes to the lowest. The starts brought the free molecule down onto the layer or into a hole in it, or took its poses from the clean face, so a lower form may lie behind a barrier. Some were set aside, as it broke up (6 starts); it bonded to a spectator (3 starts). Another learned potential relaxed the lowest again. DFT relaxed 5 of the proposed structures.", "reaction": "SiH2I2(g) → SiH2I2*", "its_energy_eV": {"covered": {"rev-vdW-DF2": -0.46, "r²SCAN+rVV10": -0.49, "optB88-vdW": -0.6, "RPBE": 0.29, "range": "0.89 eV, 193% of their mean size (0.14 eV without RPBE)", "signs": "differ, but only by RPBE's"}, "clean": {"rev-vdW-DF2": -1.57, "r²SCAN+rVV10": -1.6, "optB88-vdW": -1.5, "RPBE": -0.36}}, "rise_from_the_clean_face_eV": {"rev-vdW-DF2": 1.11, "r²SCAN+rVV10": 1.11, "optB88-vdW": 0.9, "RPBE": 0.65, "range": "0.46 eV, 49% of their mean size (0.21 eV without RPBE)", "signs": "agree"}, "entrance": "PET-MAD pressed the molecule through the layer onto the slab and lifted it off in several ways, and DFT relaxed only the highest point of the lowest one or two, with the height of its centre held and springs that keep its bonds from stretching far, which can raise it. A point whose layer then moved by over 0.8 Å is passed over, so the easiest way in may be lower. It lay 4.0 Å from the slab, and at 0.78 eV against the free molecule in rev-vdW-DF2. It was still 1.1 Å above the layer there, so that energy probably comes from bending the molecule or rearranging the layer, which weren't told apart. It may be a real cost of getting ready to bind, or may be the search's. The layer moved by up to 0.4 Å in that relaxation, so a point further in may lie higher.", "in_rev-vdW-DF2": {"bonded": "it lies clear of the slab", "bonded_on_the_clean_face": "I to 2 Nb and 1 Si; Si to 1 Si; I to 1 Nb", "bonds_to_the_slab_Å": "none, and the nearest contact is 3.44 Å", "own_bonds_Å": {"I1–Si2": 2.45, "Si2–H3": 1.48, "Si2–H4": 1.49, "Si2–I5": 2.46}, "bader_charge_e": 0.02, "bader_charges_e": {"I1": -0.5, "Si2": 2.27, "H3": -0.63, "H4": -0.62, "I5": -0.51}, "work_function_eV": {"the_layer_alone": 4.99, "with_it": 5.04}, "wavenumbers_cm-1": "14 15 20 25 32 79 94 311 372 496 643 752 886 2178 2206", "to_the_nearest_spectators_Å": ["H3–Br(l) 3.08", "Si2–Br(l) 3.80", "Si2–Br(l) 3.81"], "structure_Å": "I1 0.00 0.00 4.36; Si2 -0.29 -2.38 3.85; H3 -0.48 -2.52 2.39; H4 -1.43 -2.92 4.63; I5 1.73 -3.66 4.44; Br(l) -1.38 -5.11 0.99; Br(l) -3.50 -1.40 2.08; Br(l) 2.14 -1.58 1.02"}, "notes": ["SiH2I2* is bound differently on the clean face (I to 2 Nb and 1 Si; Si to 1 Si; I to 1 Nb), so the two faces' values are of unlike states."], "doubts": ["Some of these results are doubtful; see the notes after them."], "notes_on_the_results": {"doubts": ["SiH2I2*, with the layer, moves an atom of the slab by about 1.22 Å, so it doesn't simply lie on the face as that was cut.", "In rev-vdW-DF2 3 of 5 starts of SiH2I2* on the clean face didn't stay as they were. The lowest of those became SiHI* + H* + I*, 0.62 eV below the given state, which may be short-lived.", "On PET-MAD 29 of 112 starts of SiH2I2* on the clean face broke up, so it may split as it lands. Its state is only the lowest that stayed whole."]}, "run_times": ["a search for a fragment's layers with the learned potential PET-MAD (109 atoms): 3,248 s on 16 vCPUs (AMD EPYC).", "anneals by molecular dynamics, and relaxations with a learned potential, and not DFT (97 atoms): 101 s on one shared H100.", "relaxations with a learned potential, and not DFT, 2 runs (97 to 102 atoms): 2 s each on one shared H100.", "rev-vdW-DF2 relaxation of a slab in our DFT code, 9 runs (97 to 102 atoms): 84 to 207 s each on 16 vCPUs (AMD EPYC, Intel Xeon).", "rev-vdW-DF2 single point on a slab in our DFT code, with a search for lower electronic states, 5 runs (97 to 102 atoms): 22 to 611 s each on 16 vCPUs (AMD EPYC, Intel Xeon).", "a search for a fragment's poses with the learned potential PET-MAD (92 atoms): 843 s on 16 vCPUs (AMD EPYC).", "a search for a fragment's poses among spectators with the learned potential PET-MAD (102 atoms): 1,249 s on 16 vCPUs (AMD EPYC).", "r²SCAN+rVV10 single point on a slab in our DFT code, with a search for lower electronic states, 3 runs (97 to 102 atoms): 141 to 157 s each on 16 vCPUs (AMD EPYC).", "optB88-vdW single point on a slab in our DFT code, with a search for lower electronic states, 3 runs (97 to 102 atoms): 45 to 63 s each on 16 vCPUs (AMD EPYC).", "RPBE single point on a slab in our DFT code, with a search for lower electronic states, 3 runs (97 to 102 atoms): 41 to 255 s each on 16 vCPUs (AMD EPYC, Intel Xeon).", "rev-vdW-DF2 force constants of an adsorbate by finite differences in our DFT code (102 atoms): 471 s on 16 vCPUs (AMD EPYC).", "rev-vdW-DF2 relaxation with a molecule's height held in our DFT code, with the learned potential PET-MAD choosing the steps (102 atoms): 193 s on 16 vCPUs (AMD EPYC)."]}